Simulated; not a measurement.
{"formula": "C8H8BrClO", "space_group": "P2_1/c", "property": "effective masses", "method": {"name": "r²SCAN+rVV10 without spin–orbit coupling or phonons, as the bare bands' conductivity masses, averaged over each edge's carriers at 300 K", "program": "The DFT code and BoltzTraP2 26.3.1"}, "notes": ["A carrier's mass is the harmonic mean over directions.", "The distance to the next band is the least at one k-point, among the states within 0.1 eV of the edge.", "A density-of-states mass gives the effective density of states at 300 K, and can lie under the conductivity mass where a band isn't parabolic.", "The remaining notes are on the crystal's structure and ground state.", "In a crystal of molecules, the gap in r²SCAN+rVV10 was typically 35 to 45% narrower than by G₀W₀ in our tests."], "caution": "Some of these results are doubtful; see the notes after them.", "structure": {"cell": {"a": 8.827, "b": 9.508, "c": 10.072, "beta": 96.23}, "sites": [["C", "4e", 0.0102, 0.1742, 0.4091], ["C", "4e", 0.0257, 0.067, 0.3186], ["C", "4e", 0.1264, 0.2, 0.5108], ["C", "4e", 0.1549, 0.5178, 0.8297], ["C", "4e", 0.2574, 0.117, 0.5214], ["C", "4e", 0.2704, 0.007, 0.4313], ["C", "4e", 0.3721, 0.2426, 0.1984], ["C", "4e", 0.474, 0.719, 0.2272], ["H", "4e", 0.0926, 0.7372, 0.0971], ["H", "4e", 0.1113, 0.2164, 0.0808], ["H", "4e", 0.1649, 0.6022, 0.7591], ["H", "4e", 0.284, 0.2445, 0.766], ["H", "4e", 0.3452, 0.1497, 0.1358], ["H", "4e", 0.3724, 0.5575, 0.9405], ["H", "4e", 0.3836, 0.725, 0.2923], ["H", "4e", 0.4691, 0.6184, 0.1755], ["O", "4e", 0.3779, 0.1362, 0.6158], ["Br", "4e", 0.4262, 0.6372, 0.5885], ["Cl", "4e", 0.1187, 0.5372, 0.3108]], "relaxed_in": "r²SCAN+rVV10", "starting_structure": "a measured one from the Crystallography Open Database"}, "values": {"electron_mass_mₑ": 2.7, "electron_masses_by_direction_mₑ": {"at 3° from the normal to the ab plane": 2.0, "along b": 2.5, "at 3° from a": 4.4}, "electron_density_of_states_mass_mₑ": 2.4, "effective_density_of_conduction_states_at_300_K_per_cm3": 9.5e+19, "conduction_bottom_at": "Γ", "distance_to_the_next_conduction_band_eV": 0.19, "hole_mass_mₑ": 20, "hole_masses_by_direction_mₑ": {"along b": 13, "at 6° from the normal to the ab plane": 19, "at 6° from a": 40}, "hole_density_of_states_mass_mₑ": 9.6, "effective_density_of_valence_states_at_300_K_per_cm3": 7.4e+20, "valence_top_at": "Γ", "distance_to_the_next_valence_band_eV": 0.0}, "ground_state": {"method": "r²SCAN+rVV10", "program": "dft", "energy_above_hull_meV_per_atom": 199, "magnetic_order": "none"}, "notes_on_the_results": {"notes": ["The remaining notes are on the crystal's structure and ground state.", "Its volume ends 7% smaller than in the measured structure from which it began. The calculation leaves out thermal and zero-point expansion."], "on_the_method": {"known_error": "We have no test on crystals of molecules or on bands as narrow as its holes', whose masses depend strongly on the functional, and whose real carriers often hop as small polarons."}}, "run_times": {"this_property": ["r²SCAN+rVV10 single point with band energies, 7 runs (76 atoms, 12 k-points): from 7 s (bands at 1 k-point) to 2.0 min (bands at 320 k-points) on 16 vCPUs (Intel Xeon), summing to 6.3 min.", "BoltzTraP2, band interpolation and Boltzmann transport (76 atoms, 8 bands, 312 irreducible k-points): 7 s on 4 vCPUs (Intel Xeon).", "Together these used 1.7 vCPU-hours."]}}